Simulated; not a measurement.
{"formula": "Zn5Se4S", "space_group": "P3m1", "property": "relaxed structure and formation energy", "method": {"name": "r²SCAN", "program": "dft", "known_error": "On compounds other than oxides and halides in our tests, it missed measured formation enthalpies by 0.06 eV per atom and volumes by 1.6% on average. Its competing phases and elements may have used any of our builds. Put on one zero, their energies agreed within 0.13 meV per atom in nine of ten, but about one magnetic run in fifty ended in another state."}, "notes": ["A learned potential took the relaxation's first steps, and DFT finished it. No distortion of lower symmetry was looked for, except any that an order of spins or orbitals brings, so the crystal may be unstable against one.", "The hull is built from a list of measured and predicted phases of these elements, in the same method. Most of those were relaxed by a learned potential and then loosely by DFT, which in a few left the potential's cell as it was.", "A label such as Zn1 counts that element's sites, in the structure's order.", "The formation energy is relative to hcp Zn, trigonal Se and orthorhombic S₈.", "The gap in r²SCAN is typically 20 to 30% too narrow, by our tests."], "structure": {"cell": {"a": 3.962, "c": 32.532}, "sites": [["Zn", "1a", 0, 0, 0], ["Zn", "1a", 0, 0, 0.1954], ["Zn", "1a", 0, 0, 0.3905], ["Zn", "1a", 0, 0, 0.5936], ["Zn", "1a", 0, 0, 0.7967], ["Zn", "1b", "1/3", "2/3", 0.0934], ["Zn", "1b", "1/3", "2/3", 0.2888], ["Zn", "1b", "1/3", "2/3", 0.4921], ["Zn", "1b", "1/3", "2/3", 0.6952], ["Zn", "1b", "1/3", "2/3", 0.8982], ["Se", "1a", 0, 0, 0.1197], ["Se", "1a", 0, 0, 0.3151], ["Se", "1a", 0, 0, 0.5182], ["Se", "1a", 0, 0, 0.7213], ["Se", "1a", 0, 0, 0.9243], ["Se", "1b", "1/3", "2/3", 0.4166], ["Se", "1b", "1/3", "2/3", 0.6197], ["Se", "1b", "1/3", "2/3", 0.8228], ["S", "1b", "1/3", "2/3", 0.0215], ["S", "1b", "1/3", "2/3", 0.2169]], "relaxed_in": "r²SCAN", "before_relaxation": {"source": "a calculated one from the Alexandria database", "space_group": "P3m1", "cell": {"a": 4.01, "c": 32.916}, "sites": [["Zn", "1a", 0, 0, 0], ["Zn", "1a", 0, 0, 0.1953], ["Zn", "1a", 0, 0, 0.3903], ["Zn", "1a", 0, 0, 0.5934], ["Zn", "1a", 0, 0, 0.7966], ["Zn", "1b", "1/3", "2/3", 0.0933], ["Zn", "1b", "1/3", "2/3", 0.2884], ["Zn", "1b", "1/3", "2/3", 0.4918], ["Zn", "1b", "1/3", "2/3", 0.695], ["Zn", "1b", "1/3", "2/3", 0.8983], ["Se", "1a", 0, 0, 0.1196], ["Se", "1a", 0, 0, 0.3148], ["Se", "1a", 0, 0, 0.5179], ["Se", "1a", 0, 0, 0.7211], ["Se", "1a", 0, 0, 0.9243], ["Se", "1b", "1/3", "2/3", 0.4163], ["Se", "1b", "1/3", "2/3", 0.6195], ["Se", "1b", "1/3", "2/3", 0.8227], ["S", "1b", "1/3", "2/3", 0.0214], ["S", "1b", "1/3", "2/3", 0.2167]]}}, "values": {"formation_energy_eV_per_atom": -0.865, "energy_above_hull_meV_per_atom": 12, "cohesive_energy_eV_per_atom": 2.91, "band_gap_eV": 1.92, "gap_is_direct": true, "least_direct_gap_eV": 1.92, "density_g_per_cm3": 5.07, "volume_Å3_per_atom": 22.11, "magnetic_order": "none", "dimensions_of_bonding": 3, "is_polar": true, "nearest_neighbours_Å": {"Zn–S": 2.34, "Zn–Se": 2.44}, "neighbours": {"Zn1 and Zn2": "3 S at 2.39 Å and 1 Se at 2.46 Å [ZnS₃Se tetrahedron]", "Zn3, Zn4, Zn5, Zn8, Zn9 and Zn10": "4 Se at 2.44 to 2.45 Å [ZnSe₄ tetrahedron]", "Zn6 and Zn7": "1 S at 2.34 Å and 3 Se at 2.44 Å [ZnSSe₃ tetrahedron]", "Se1, Se2, Se3, Se4, Se5, Se6, Se7 and Se8": "4 Zn at 2.44 to 2.46 Å", "S1 and S2": "4 Zn at 2.34 to 2.39 Å"}, "shortest_distances_of_other_pairs_Å": {"Zn–Zn": 3.8}, "lowest_mixture_of_other_formulas": [{"formula": "ZnSe", "space_group": "F-43m", "share_of_atoms": 0.8, "formation_energy_eV_per_atom": -0.851, "structure_is_from": "the Materials Project"}, {"formula": "ZnS", "space_group": "F-43m", "share_of_atoms": 0.2, "formation_energy_eV_per_atom": -0.982, "structure_is_from": "the Materials Project"}], "energy_above_that_mixture_meV_per_atom": 12}, "measured": ["Measured on ZnS0.2Se0.8 (P63mc): band gap 2.84 eV (nanostructure, UV-vis absorption edge)."], "notes_on_the_results": {"notes": ["Through its 1 to 4 Se and 0 to 3 S, each Zn shares corners with 12 Zn (Zn–S/Se–Zn 107 to 112°).", "Another structure of this formula, one from the Materials Project in space group R3m, lies 4 meV per atom below the crystal, which counts as a tie, and has nearly the same volume.", "No moments survive from a start with parallel spins.", "The band gap is direct, at Γ."]}, "run_times": {"relaxation_and_ground_state": ["The learned potential PET-MAD, first guess at the structure, which DFT may not use (20 atoms): 15 s on 4 vCPUs (AMD EPYC).", "r²SCAN single point (20 atoms, 36 k-points, spin-polarised): 47 s on 4 vCPUs (AMD EPYC).", "r²SCAN single point (20 atoms, 144 k-points): 18 s on 16 vCPUs (AMD EPYC).", "r²SCAN relaxation (20 atoms, 36 k-points, 4 steps): 13 s on 16 vCPUs (AMD EPYC).", "r²SCAN single point with band energies (20 atoms, 36 k-points, bands at 26 k-points): 16 s on 16 vCPUs (AMD EPYC).", "r²SCAN single point with band energies (20 atoms, 36 k-points, bands at 6 k-points): 23 s on 4 vCPUs (AMD EPYC).", "Together these used 18 vCPU-minutes."]}}